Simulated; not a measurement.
{"formula": "K4Na2SbAs", "space_group": "P-6m2", "property": "effective masses", "method": {"name": "r²SCAN+rVV10 without spin–orbit coupling or phonons, as the bare bands' conductivity masses, averaged over each edge's carriers at 300 K", "program": "The DFT code and BoltzTraP2 26.3.1", "known_error": "In our tests against HSE06 with spin–orbit coupling, r²SCAN's mean masses were 8% off for the electrons of 12 semiconductors and 13% off for the holes of nine, which were mostly too light."}, "notes": ["A carrier's mass is the harmonic mean over directions.", "The distance to the next band is the least at one k-point, among the states within 0.1 eV of the edge.", "Spin–orbit coupling on its heavy atoms can change the masses markedly.", "Spin–orbit coupling splits a degenerate valence top, and can make the holes' density-of-states mass lighter.", "The remaining notes are on the crystal's structure and ground state.", "Without spin–orbit coupling, a narrow gap in r²SCAN+rVV10 of a compound of Sb, Te, Hg or Tl can be too wide as well as too narrow.", "With spin–orbit coupling a gap in r²SCAN+rVV10 is usually too narrow, so it needn't be nearer the real one than the gap without."], "structure": {"cell": {"a": 5.449, "c": 10.658}, "sites": [["K", "2g", 0, 0, 0.3415], ["K", "2h", "1/3", "2/3", 0.1716], ["Na", "1e", "2/3", "1/3", 0], ["Na", "1f", "2/3", "1/3", 0.5], ["Sb", "1a", 0, 0, 0], ["As", "1d", "1/3", "2/3", 0.5]], "relaxed_in": "r²SCAN+rVV10", "starting_structure": "a calculated one from the Open Quantum Materials Database"}, "values": {"electron_mass_mₑ": 0.17, "electron_masses_by_direction_mₑ": {"in the ab plane": 0.16, "along c": 0.18}, "electron_density_of_states_mass_mₑ": 0.16, "effective_density_of_conduction_states_at_300_K_per_cm3": 1.6e+18, "conduction_bottom_at": "Γ", "distance_to_the_next_conduction_band_eV": 1.98, "hole_mass_mₑ": 2.2, "hole_masses_by_direction_mₑ": {"in the ab plane": 1.5, "along c": 14}, "hole_density_of_states_mass_mₑ": 3.7, "effective_density_of_valence_states_at_300_K_per_cm3": 1.8e+20, "valence_top_at": "Γ", "distance_to_the_next_valence_band_eV": 0.0}, "ground_state": {"method": "r²SCAN+rVV10", "program": "dft", "energy_above_hull_meV_per_atom": 7, "magnetic_order": "none"}, "notes_on_the_results": {"notes": ["Two bands meet at the valence top, to within 5 meV."]}, "run_times": {"this_property": ["r²SCAN+rVV10 single point with band energies, 3 runs (8 atoms, 108 k-points): from 17 s (bands at 26 k-points) to 24 s (bands at 30 k-points) on 4 vCPUs (Intel Xeon), summing to 62 s.", "r²SCAN+rVV10 single point with band energies, 3 runs (8 atoms, 108 k-points): from 6 s (bands at 113 k-points) to 23 s (bands at 320 k-points) on 16 vCPUs, summing to 39 s.", "BoltzTraP2, band interpolation and Boltzmann transport (8 atoms, 6 bands, 193 irreducible k-points): 16 s on 4 vCPUs (Intel Xeon).", "Together these used 16 vCPU-minutes."]}}